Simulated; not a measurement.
{"formula": "Mn2RhTe6", "space_group": "P-31m", "property": "band gap", "method": {"name": "HSE06, without phonons or spin–orbit coupling", "program": "dft", "known_error": "In our tests HSE06 left no gap in two magnets that are measured to have one of about 1 eV or more."}, "notes": ["The calculation keeps the crystal's symmetry, so it could miss a gap that needs orbitals or charges to order, or atoms to pair.", "The remaining notes are on the crystal's structure and ground state.", "r²SCAN+rVV10 can give a metal moments that are too large, or that the real one lacks, and can choose the wrong order."], "structure": {"cell": {"a": 6.844, "c": 5.699}, "sites": [["Mn", "2c", "1/3", "2/3", 0], ["Rh", "1a", 0, 0, 0], ["Te", "6k", 0.3286, 0, 0.2497]], "relaxed_in": "r²SCAN+rVV10", "starting_structure": "a calculated one from the Alexandria database"}, "values": {"band_gap_eV": 0.0}, "ground_state": {"method": "r²SCAN+rVV10", "program": "dft", "energy_above_hull_meV_per_atom": 26, "band_gap_eV": 0.0, "band_gap_with_spin_orbit_eV": 0.0, "magnetic_order": "antiferromagnetic"}, "run_times": {"this_property": ["HSE06 single point with band energies, 2 runs (18 atoms, 48 k-points, bands at 8 k-points, spin-polarised): 8.4 to 9.7 min each on 32 vCPUs (AMD EPYC).", "PBEsol+U single point, 2 runs (18 atoms, 12 k-points, spin-polarised): 12 s each on 4 vCPUs (AMD EPYC).", "PBEsol+U search for the lowest filling of the orbitals (18 atoms, 12 k-points, spin-polarised, light settings): 13 s on 4 vCPUs (AMD EPYC).", "Together these used 9.7 vCPU-hours."]}}